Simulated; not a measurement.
{"formula": "CaFeF5", "space_group": "P2_1/c", "property": "phonon spectrum", "method": {"name": "harmonic phonons by finite displacements in r²SCAN+U", "program": "The DFT code for the forces and phonopy 4.13 for the interpolation, with our own scripts for the force constants and sums", "known_error": "In our tests of r²SCAN on magnetic insulators, mostly with a U, the highest optical frequency at Γ, without any longitudinal shift, was typically 1% from the measured one and at worst 35% (17 crystals), and the entropy, which lacks the spins' part, up to 22% too low (4)."}, "notes": ["The force constants are from frozen waves at 8 distinct wavevectors, on a superlattice that is at least 10 Å across.", "The LO–TO splitting is from Born charges and ε∞ found by perturbation theory with PBEsol+U, on the crystal as relaxed in PBEsol+U, with a U of 3.5 eV on Fe, so the longitudinal modes and the highest frequency are less sure than the rest.", "The optical frequencies at Γ are without the shift of the longitudinal modes.", "The sums over the modes are given whether or not the crystal survives to each temperature, and leave out anharmonicity, thermal expansion and the spins' part.", "An instability between the calculated wavevectors could be missed, as could a weak one to a uniform strain.", "The Debye temperature is that of a Debye spectrum with the same mean frequency, and can lie far from the usual one, which rests on the sound waves.", "The dispersion's lines are in the reciprocal axes of the conventional cell, and run from Γ up to the wave that doubles the primitive cell. A point with * is interpolated, which is least sure for the lowest branches, and can make a real mode imaginary. At ζ = 0 the longitudinal modes have their shift for that direction.", "Wavevectors q are in the reciprocal axes of the conventional cell.", "The remaining notes are on the crystal's structure and ground state.", "In our tests on five chlorides and bromides, the gap in r²SCAN with a U was up to 1.5 eV too narrow. We have tested no fluoride, whose gap may be several eV too narrow.", "r²SCAN+U can choose the wrong magnetic order, or give one to a crystal that really has none."], "caution": "The crystal's structure or ground state is in some doubt; see the notes after the results.", "structure": {"cell": {"a": 5.494, "b": 10.118, "c": 7.601, "beta": 109.8}, "sites": [["Ca", "4e", 0.0308, 0.02, 0.2549], ["Fe", "4e", 0.3934, 0.2457, 0.6], ["F", "4e", 0.104, 0.1196, 0.5551], ["F", "4e", 0.1434, 0.1117, 1.0036], ["F", "4e", 0.3254, 0.64, 0.3615], ["F", "4e", 0.3467, 0.2023, 0.3371], ["F", "4e", 0.3867, 0.6004, 0.8089]], "relaxed_in": "r²SCAN+U (U = 2.5 eV on Fe)", "starting_structure": "a calculated one from the Open Quantum Materials Database"}, "values": {"has_imaginary_modes": false, "highest_frequency_cm-1": 656, "optical_frequencies_at_gamma_cm-1": [54, 61, 67, 78, 87, 87, 94, 96, 105, 105, 111, 112, 120, 120, 136, 138, 145, 151, 152, 158, 158, 163, 163, 173, 176, 177, 188, 188, 189, 193, 201, 210, 217, 219, 222, 225, 229, 239, 240, 243, 248, 249, 253, 258, 265, 267, 272, 281, 284, 288, 290, 292, 299, 306, 315, 320, 322, 324, 340, 366, 372, 382, 385, 403, 412, 413, 420, 460, 479, 488, 489, 514, 520, 524, 529, 543, 577, 591, 597, 599, 620], "highest_longitudinal_frequency_at_gamma_cm-1": 656, "frequencies_at_zone_boundary_cm-1": {"q = (1/2, 0, 0)": [50, 61, 65, 69, 72, 74, 86, 87, 87, 95, 96, 100, 102, 109, 111, 112, 125, 127, 138, 148, 150, 151, 156, 158, 159, 166, 169, 181, 183, 187, 188, 190, 191, 196, 210, 211, 211, 223, 223, 230, 231, 236, 242, 245, 246, 248, 256, 262, 270, 272, 280, 282, 286, 287, 290, 306, 313, 318, 324, 327, 340, 367, 372, 374, 380, 389, 412, 414, 416, 460, 488, 488, 488, 514, 516, 523, 525, 531, 536, 541, 588, 599, 599, 639], "q = (0, 1/2, 0)": [51, 51, 52, 52, 70, 70, 77, 77, 94, 94, 99, 99, 108, 108, 114, 114, 123, 123, 136, 136, 144, 144, 157, 157, 165, 165, 169, 169, 188, 188, 197, 197, 203, 203, 210, 210, 219, 219, 229, 229, 242, 242, 247, 247, 251, 251, 268, 268, 277, 277, 287, 287, 292, 292, 302, 302, 309, 309, 319, 319, 333, 333, 377, 377, 385, 385, 409, 409, 416, 416, 471, 471, 489, 489, 512, 512, 542, 542, 583, 583, 598, 598, 627, 627], "q = (0, 1/2, 1/2)": [56, 56, 68, 68, 72, 72, 78, 78, 93, 93, 97, 97, 105, 105, 117, 117, 131, 131, 140, 140, 154, 154, 158, 158, 173, 173, 174, 174, 186, 186, 193, 193, 211, 211, 220, 220, 226, 226, 227, 227, 245, 245, 245, 245, 253, 253, 258, 258, 268, 268, 273, 273, 295, 295, 301, 301, 316, 316, 316, 316, 346, 346, 349, 349, 383, 383, 412, 412, 430, 430, 440, 440, 510, 510, 511, 511, 567, 567, 570, 570, 604, 604, 605, 605], "q = (0, 0, 1/2)": [59, 59, 62, 62, 64, 64, 83, 83, 89, 89, 100, 100, 117, 117, 120, 120, 124, 124, 140, 140, 145, 145, 156, 156, 174, 174, 184, 184, 186, 186, 192, 192, 203, 203, 219, 219, 224, 224, 230, 230, 238, 238, 248, 248, 254, 254, 263, 263, 268, 268, 280, 280, 291, 291, 305, 305, 311, 311, 320, 320, 340, 340, 348, 348, 391, 391, 414, 414, 418, 418, 453, 453, 511, 511, 519, 519, 542, 542, 579, 579, 600, 600, 608, 608], "q = (1/2, 1/2, 1/2)": [60, 60, 76, 76, 77, 77, 86, 86, 90, 90, 104, 104, 120, 120, 124, 124, 128, 128, 136, 136, 154, 154, 159, 159, 166, 166, 174, 174, 185, 185, 191, 191, 209, 209, 211, 211, 222, 222, 223, 223, 231, 231, 238, 238, 247, 247, 260, 260, 265, 265, 281, 281, 296, 296, 298, 298, 320, 320, 333, 333, 339, 339, 356, 356, 397, 397, 405, 405, 438, 438, 441, 441, 517, 517, 522, 522, 543, 543, 548, 548, 609, 609, 610, 610], "q = (1/2, 1/2, 0)": [60, 60, 63, 63, 79, 79, 89, 89, 94, 94, 105, 105, 114, 114, 119, 119, 123, 123, 126, 126, 144, 144, 154, 154, 173, 173, 177, 177, 182, 182, 186, 186, 200, 200, 208, 208, 209, 209, 218, 218, 236, 236, 241, 241, 249, 249, 253, 253, 269, 269, 285, 285, 299, 299, 302, 302, 313, 313, 322, 322, 360, 360, 373, 373, 387, 387, 411, 411, 421, 421, 488, 488, 508, 508, 520, 520, 527, 527, 542, 542, 599, 599, 613, 613], "q = (1/2, 0, 1/2)": [68, 68, 72, 72, 77, 77, 83, 83, 90, 90, 108, 108, 118, 118, 125, 125, 130, 130, 141, 141, 150, 150, 156, 156, 171, 171, 176, 176, 184, 184, 188, 188, 201, 201, 212, 212, 220, 220, 227, 227, 230, 230, 239, 239, 253, 253, 254, 254, 265, 265, 280, 280, 295, 295, 302, 302, 320, 320, 332, 332, 343, 343, 353, 353, 389, 389, 418, 418, 435, 435, 440, 440, 516, 516, 524, 524, 541, 541, 547, 547, 600, 600, 620, 620]}, "dispersion_cm-1": {"(ζ, 0, 0)": {"ζ = 0": [0, 0, 0, 54, 61, 67, 78, 87, 87, 94, 97, 105, 106, 111, 112, 120, 120, 136, 138, 145, 151, 152, 158, 162, 163, 163, 173, 176, 177, 187, 188, 193, 196, 201, 211, 217, 219, 222, 229, 239, 240, 241, 243, 248, 249, 253, 258, 267, 272, 272, 281, 284, 288, 292, 299, 306, 315, 319, 320, 322, 324, 341, 366, 376, 382, 385, 403, 413, 413, 420, 479, 488, 489, 514, 515, 520, 524, 529, 549, 577, 597, 599, 620, 657], "ζ = 1/4*": [32, 53, 60, 71, 75, 79, 86, 87, 89, 92, 98, 101, 106, 108, 115, 125, 127, 128, 132, 136, 140, 146, 153, 158, 162, 163, 173, 176, 180, 186, 190, 193, 197, 208, 209, 209, 212, 214, 223, 236, 238, 241, 241, 244, 245, 252, 254, 264, 266, 268, 281, 287, 293, 294, 304, 307, 307, 311, 314, 335, 340, 356, 361, 376, 380, 391, 404, 414, 423, 434, 481, 487, 489, 510, 517, 519, 521, 530, 547, 584, 585, 596, 602, 648], "ζ = 1/2": [50, 61, 65, 69, 72, 74, 86, 87, 87, 95, 96, 100, 102, 109, 111, 112, 125, 127, 138, 148, 150, 151, 156, 158, 159, 166, 169, 181, 183, 187, 188, 190, 191, 196, 210, 211, 211, 223, 223, 230, 231, 236, 242, 245, 246, 248, 256, 262, 270, 272, 280, 282, 286, 287, 290, 306, 313, 318, 324, 327, 340, 367, 372, 374, 380, 389, 412, 414, 416, 460, 488, 488, 488, 514, 516, 523, 525, 531, 536, 541, 588, 599, 599, 639]}, "(0, ζ, 0)": {"ζ = 0": [0, 0, 0, 54, 67, 67, 78, 87, 87, 95, 97, 105, 105, 111, 112, 120, 120, 136, 138, 145, 152, 152, 158, 158, 163, 163, 173, 176, 177, 187, 189, 193, 201, 203, 211, 217, 219, 225, 227, 234, 239, 243, 243, 248, 253, 258, 265, 267, 272, 278, 281, 287, 290, 292, 293, 299, 306, 315, 322, 324, 327, 341, 372, 377, 382, 388, 405, 413, 413, 420, 459, 479, 488, 489, 514, 524, 529, 543, 577, 591, 597, 599, 620, 629], "ζ = 1/4*": [26, 36, 44, 57, 62, 71, 76, 77, 91, 93, 97, 104, 106, 111, 114, 119, 125, 130, 136, 141, 146, 149, 156, 157, 162, 164, 170, 174, 182, 188, 193, 193, 201, 207, 207, 216, 222, 223, 225, 230, 238, 243, 247, 248, 252, 253, 262, 267, 275, 281, 285, 286, 288, 293, 296, 303, 305, 314, 319, 322, 328, 338, 374, 378, 383, 387, 405, 412, 414, 418, 463, 477, 488, 489, 512, 517, 536, 544, 578, 588, 597, 599, 623, 629], "ζ = 1/2": [51, 51, 52, 52, 70, 70, 77, 77, 94, 94, 99, 99, 108, 108, 114, 114, 123, 123, 136, 136, 144, 144, 157, 157, 165, 165, 169, 169, 188, 188, 197, 197, 203, 203, 210, 210, 219, 219, 229, 229, 242, 242, 247, 247, 251, 251, 268, 268, 277, 277, 287, 287, 292, 292, 302, 302, 309, 309, 319, 319, 333, 333, 377, 377, 385, 385, 409, 409, 416, 416, 471, 471, 489, 489, 512, 512, 542, 542, 583, 583, 598, 598, 627, 627]}, "(0, 0, ζ)": {"ζ = 0": [0, 0, 0, 54, 61, 67, 78, 87, 87, 94, 97, 105, 105, 111, 112, 120, 120, 136, 144, 145, 151, 156, 158, 158, 163, 163, 173, 177, 183, 187, 188, 191, 193, 201, 211, 217, 219, 222, 226, 229, 239, 240, 243, 248, 249, 253, 258, 265, 272, 281, 284, 288, 289, 292, 299, 305, 315, 320, 322, 324, 333, 341, 366, 382, 385, 393, 403, 413, 413, 420, 470, 479, 488, 514, 520, 524, 529, 543, 559, 577, 597, 599, 606, 620], "ζ = 1/4*": [31, 38, 56, 60, 66, 73, 75, 81, 94, 94, 98, 99, 103, 109, 115, 121, 125, 131, 139, 144, 148, 150, 157, 166, 167, 170, 172, 180, 183, 189, 191, 197, 197, 205, 209, 213, 222, 223, 226, 233, 236, 238, 243, 249, 252, 259, 264, 264, 268, 276, 276, 282, 291, 294, 301, 305, 310, 314, 320, 327, 334, 344, 356, 366, 388, 392, 403, 413, 414, 432, 445, 474, 501, 514, 520, 521, 534, 551, 556, 588, 595, 604, 608, 611], "ζ = 1/2": [59, 59, 62, 62, 64, 64, 83, 83, 89, 89, 100, 100, 117, 117, 120, 120, 124, 124, 140, 140, 145, 145, 156, 156, 174, 174, 184, 184, 186, 186, 192, 192, 203, 203, 219, 219, 224, 224, 230, 230, 238, 238, 248, 248, 254, 254, 263, 263, 268, 268, 280, 280, 291, 291, 305, 305, 311, 311, 320, 320, 340, 340, 348, 348, 391, 391, 414, 414, 418, 418, 453, 453, 511, 511, 519, 519, 542, 542, 579, 579, 600, 600, 608, 608]}}, "density_of_states": {"bin_width_cm-1": 40, "percent_of_modes": [0, 7, 11, 10, 11, 11, 10, 8, 6, 4, 5, 2, 4, 5, 3, 3, 0]}, "mean_frequency_cm-1": 270, "mean_frequency_by_element_cm-1": {"Ca": 224, "Fe": 287, "F": 276}, "debye_temperature_of_the_mean_frequency_K": 519, "widest_gap_cm-1": 0, "zero_point_energy_meV_per_atom": 50.3, "vibrational_free_energy_meV_per_atom": {"50 K": 50, "100 K": 48, "200 K": 35, "298 K": 13, "600 K": -92, "1000 K": -289}, "vibrational_entropy_J_per_K_mol_atoms": {"50 K": 2.0, "100 K": 7.0, "200 K": 17.1, "298 K": 24.9, "600 K": 40.8, "1000 K": 53.2}, "isochoric_heat_capacity_J_per_K_mol_atoms": {"50 K": 4.3, "100 K": 10.7, "200 K": 18.1, "298 K": 21.1, "600 K": 23.8, "1000 K": 24.5}, "isochoric_specific_heat_at_298_K_J_per_g_K": 0.775, "mean_on_site_force_constant_N_per_m": {"Ca": 138, "Fe": 354, "F": 115}, "rms_displacement_along_one_axis_at_298_K_Å": {"Ca": 0.091, "Fe": 0.082, "F": 0.135}, "rms_displacement_along_one_axis_at_0_K_Å": {"Ca": 0.048, "Fe": 0.04, "F": 0.07}, "rms_displacement_by_axis_at_298_K_Å": {"Ca": {"a": 0.092, "b": 0.089, "c": 0.093}, "Fe": {"a": 0.083, "b": 0.085, "c": 0.079}, "F": {"a": 0.135, "b": 0.136, "c": 0.133}}}, "ground_state": {"method": "r²SCAN+U", "program": "dft", "energy_above_hull_meV_per_atom": 15, "magnetic_order": "antiferromagnetic"}, "notes_on_the_results": {"notes": ["The zone's boundary is listed only where a wave doubles the cell. The softest mode there has 40% of its kinetic energy on F, 33% on Fe and 27% on Ca, and moves the atoms mostly along c.", "The spectrum has no gap wider than 6 cm⁻¹.", "The forces are those of its calculated antiferromagnetic order at 0 K.", "The remaining notes are on the crystal's structure and ground state.", "The crystal's relaxation moved far from the starting structure."]}, "run_times": {"this_property": ["r²SCAN+U single point, 190 runs (spin-polarised): from 12 s (28 atoms, 32 k-points) to 2.0 min (56 atoms, 16 k-points) on 16 vCPUs, summing to 2.6 h.", "PBEsol+U single point (28 atoms, 24 k-points, spin-polarised): 54 s on 4 vCPUs (Intel Xeon).", "PBEsol+U single point (28 atoms, 108 k-points, spin-polarised): 41 s on 16 vCPUs (Intel Xeon).", "PBEsol+U relaxation (28 atoms, 24 k-points, spin-polarised, 5 steps): 24 s on 16 vCPUs (Intel Xeon).", "PBEsol+U single point with band energies, 2 runs (28 atoms, 108 k-points, spin-polarised): 43 s (bands at 77 k-points) and 53 s (bands at 30 k-points) on 16 vCPUs.", "PBEsol+U DFPT permittivity and Born charges with their ground state (28 atoms, 40 k-points, further k-points of its own for the field's response, spin-polarised): 1.8 min on 16 vCPUs (Intel Xeon).", "phonopy, phonon spectrum and thermal properties from given force constants (28 atoms): 8 s on 4 vCPUs (AMD EPYC).", "phonopy, phonon density of states from given force constants (28 atoms): 4 s on 4 vCPUs (AMD EPYC).", "phonopy, phonon dispersion from given force constants (28 atoms): 2 s on 4 vCPUs (AMD EPYC).", "Together these used 43 vCPU-hours."]}}